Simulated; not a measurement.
{"formula": "Ag13Al5", "space_group": "Pm", "property": "relaxed structure and formation energy", "method": {"name": "r²SCAN", "program": "dft", "known_error": "On alloys and other crystals with few anions or none in our tests, it missed measured formation enthalpies by 0.05 eV per atom and volumes by 1.5% on average. Its competing phases and elements may have used any of our builds. Put on one zero, their energies agreed within 0.13 meV per atom in nine of ten, but about one magnetic run in fifty ended in another state."}, "notes": ["A learned potential took the relaxation's first steps, and DFT finished it. No distortion of lower symmetry was looked for, except any that an order of spins or orbitals brings, so the crystal may be unstable against one.", "The hull is built from a list of measured and predicted phases of these elements, in the same method. Most of those were relaxed by a learned potential and then loosely by DFT, which in a few left the potential's cell as it was.", "In our tests the cohesive energies of 22 transition metals missed by 0.4 eV per atom on average, and a compound carries its elements' errors in proportion.", "The states at the Fermi level are averaged over about 0.1 eV.", "A label such as Ag1 counts that element's sites, in the structure's order.", "The formation energy is relative to fcc Ag and fcc Al.", "Our list of phases has no other structure of this formula, so none was compared."], "values": {"formation_energy_eV_per_atom": -0.048, "energy_above_hull_meV_per_atom": 14, "cohesive_energy_eV_per_atom": 3.12, "band_gap_eV": 0.0, "states_at_fermi_level_per_eV_per_atom": 0.22, "unenhanced_sommerfeld_coefficient_mJ_per_K2_per_mol_of_atoms": 0.51, "density_g_per_cm3": 8.54, "volume_Å3_per_atom": 16.6, "magnetic_order": "none", "dimensions_of_bonding": 3, "is_polar": true, "nearest_neighbours_Å": {"Ag–Al": 2.68, "Ag–Ag": 2.75}, "neighbours": {"Ag1, Ag3 and Ag5": "4 Al at 2.68 to 2.74 Å and 8 Ag at 2.89 to 2.98 Å [anticuboctahedron]", "Ag2, Ag6 and Ag7": "3 Al at 2.69 to 2.71 Å and 9 Ag at 2.75 to 3.06 Å [anticuboctahedron]", "Ag4": "11 Ag at 2.75 to 2.94 Å", "Ag8, Ag10 and Ag12": "3 Al at 2.77 to 2.81 Å and 10 Ag at 2.89 to 3.06 Å", "Ag9, Ag11 and Ag13": "5 Al at 2.82 to 2.88 Å and 8 Ag at 2.89 to 2.98 Å", "Al1, Al2 and Al3": "9 Ag at 2.68 to 2.87 Å and 2 Al at 2.89 Å", "Al4 and Al5": "9 Ag at 2.70 to 2.88 Å and 2 Al at 2.89 Å"}, "lowest_mixture_of_other_formulas": [{"formula": "Ag3Al", "space_group": "R3", "share_of_atoms": 0.889, "formation_energy_eV_per_atom": -0.064, "structure_is_from": "the Materials Project"}, {"formula": "AgAl", "space_group": "Pmmn", "share_of_atoms": 0.111, "formation_energy_eV_per_atom": -0.043, "structure_is_from": "Alexandria"}], "energy_above_that_mixture_meV_per_atom": 14}, "structure": {"cell": {"a": 7.737, "b": 2.887, "c": 13.378, "beta": 89.99}, "sites": [["Ag", "1a", 0, 0, 0], ["Ag", "1a", 0.0017, 0, 0.3017], ["Ag", "1a", 0.0512, 0, 0.6547], ["Ag", "1a", 0.3556, 0, 0.3185], ["Ag", "1a", 0.5006, 0, 0.8013], ["Ag", "1a", 0.5078, 0, 0.5058], ["Ag", "1a", 0.5587, 0, 0.1479], ["Ag", "1b", 0.1635, 0.5, 0.474], ["Ag", "1b", 0.1698, 0.5, 0.8358], ["Ag", "1b", 0.217, 0.5, 0.1453], ["Ag", "1b", 0.6695, 0.5, 0.9663], ["Ag", "1b", 0.6797, 0.5, 0.3365], ["Ag", "1b", 0.7209, 0.5, 0.6538], ["Al", "1a", 0.3533, 0, 0.9856], ["Al", "1a", 0.8513, 0, 0.8187], ["Al", "1a", 0.8537, 0, 0.4853], ["Al", "1b", 0.3514, 0.5, 0.6504], ["Al", "1b", 0.8553, 0.5, 0.1528]], "relaxed_in": "r²SCAN", "before_relaxation": {"source": "a guess, made by putting other elements into another crystal's structure, and relaxing or resizing it with learned potentials", "space_group": "Pm", "cell": {"a": 7.734, "b": 2.889, "c": 13.374, "beta": 90.01}, "sites": [["Ag", "1a", 0, 0, 0], ["Ag", "1a", 0.0035, 0, 0.298], ["Ag", "1a", 0.0568, 0, 0.653], ["Ag", "1a", 0.3589, 0, 0.317], ["Ag", "1a", 0.5032, 0, 0.7978], ["Ag", "1a", 0.509, 0, 0.5054], ["Ag", "1a", 0.5634, 0, 0.1463], ["Ag", "1b", 0.1638, 0.5, 0.4714], ["Ag", "1b", 0.1723, 0.5, 0.8354], ["Ag", "1b", 0.2214, 0.5, 0.143], ["Ag", "1b", 0.6708, 0.5, 0.9636], ["Ag", "1b", 0.6826, 0.5, 0.3365], ["Ag", "1b", 0.7256, 0.5, 0.6516], ["Al", "1a", 0.3553, 0, 0.9834], ["Al", "1a", 0.8543, 0, 0.8172], ["Al", "1a", 0.8565, 0, 0.4839], ["Al", "1b", 0.3537, 0.5, 0.6496], ["Al", "1b", 0.8566, 0.5, 0.1513]]}}, "notes_on_the_results": {"notes": ["The relaxed crystal is itself among the listed phases, one built by analogy with a form of Ag₁₃Ga₅.", "No lower state came from starting with parallel spins."]}, "run_times": {"relaxation_and_ground_state": ["The learned potential PET-MAD, first guess at the structure, which DFT may not use (18 atoms): 11 s on 4 vCPUs (AMD EPYC).", "r²SCAN single point (18 atoms, 36 k-points, spin-polarised): 74 s on 4 vCPUs (Intel Xeon).", "r²SCAN single point, 4 runs (18 atoms): from 20 s (108 k-points, light settings) to 31 s (108 k-points, spin-polarised, light settings) on 16 vCPUs (Intel Xeon), summing to 1.8 min.", "r²SCAN relaxation, 2 runs (18 atoms, 4 steps): 41 s (140 k-points) and 64 s (300 k-points) on 16 vCPUs (Intel Xeon).", "r²SCAN single point with band energies (18 atoms, 160 k-points, bands at 222 k-points): 92 s on 16 vCPUs (Intel Xeon).", "Together these used 87 vCPU-minutes."]}}